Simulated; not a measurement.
{"formula": "HfB", "space_group": "Cmcm", "property": "optical response and colour of a metal", "method": {"name": "r²SCAN", "program": "dft", "known_error": "In our tests on 21 metals, its reflectance near 633 nm missed the measured one by 4 percentage points in the median, but by 19 to 28 in copper, TiN and AuAl₂, and in an earlier test by 38 in VN."}, "notes": ["The spectrum is that of independent particles, without local fields or spin–orbit coupling. The free electrons' damping isn't calculated, but taken as 0.1 eV. The transitions between bands are smeared by 0.1 eV, and their lifetimes, which would smooth peaks and dips, are left out.", "A reflectance is a flat surface's at normal incidence, and the colour is that of its mirror reflection in daylight. They and ε are means over polarisations. The film is free-standing and has that mean ε, and the sunlight is AM1.5G. The sphere is far smaller than the wavelength, and a value for a range is a mean over photon energy. The dip is the lowest clear local minimum from 390 to 750 nm, and its place is only rough.", "The lowest plasmon is taken as the first energy at which ε₁ rises through zero with an ε₂ under 2, or under 5 if that zero is sharp. The strongest peak of energy loss can lie far higher. Over 8 eV ε₁ often grazes zero, so the plasmon can be many eV wide, and another zero could have counted. Its energy hasn't been tested against measurement."], "caution": "The crystal's structure or ground state is in some doubt; see the notes after the results.", "values": {"unscreened_plasma_energy_of_free_electrons_eV": 5.13, "least_unscreened_plasma_energy_over_polarisations_eV": 3.6, "polarisation_of_plasmon_and_onset": "along c", "lowest_plasmon_eV": 20.77, "interband_onset_eV": null, "reflectance_percent": {"450 nm": 34, "550 nm": 45, "633 nm": 48, "650 nm": 47}, "permittivity_at_633_nm": {"ε1": 5.0, "ε2": 17}, "dip_in_reflectance": {"wavelength_nm": 420, "reflectance_percent": 33}, "interband_ε2": {"0.5 eV": 8.6, "0.75 eV": 8.0, "1 eV": 8.0, "1.25 eV": 9.0, "1.5 eV": 12, "2 eV": 17, "3 eV": 8.7, "5 eV": 10}, "colour_CIELAB": {"L*": 73, "a*": 0, "b*": 13, "C*": 13}, "sunlight_absorbed_by_an_opaque_piece_percent": 50, "daylight_through_a_10_nm_film_percent": 33, "width_of_hyperbolic_range_eV": 0.55, "absorption_of_a_small_sphere_in_water_um2_per_um3": {"400 to 700 nm": 17, "700 to 1350 nm": 6.5}, "mean_interband_ε2_from_800_to_2500_nm": 8.9}, "structure": {"cell": {"a": 3.506, "b": 9.136, "c": 3.223}, "sites": [["Hf", "4c", 0, 0.1424, 0.25], ["B", "4c", 0, 0.4438, 0.25]], "relaxed_in": "r²SCAN", "starting_structure": "a calculated one from the Alexandria database"}, "ground_state": {"method": "r²SCAN", "program": "dft", "energy_above_hull_meV_per_atom": 25, "magnetic_order": "none"}, "notes_on_the_results": {"notes": ["The free electrons' plasma energy is 5.13 eV (3.6 along a, 4.2 along b and 6.9 along c). The plasmon is given for light polarised along c, where the crystal conducts best. That polarisation's ε₁ first rises through zero at 2.51 eV, but with an ε₂ of 7.0 that is too damped to count as a plasmon. The lowest zero that is sharp, or has little loss, is the plasmon at 20.77 eV.", "Up to 8 eV, the mean ε₂ of the transitions between bands has local peaks of 16 at 2.0 eV and 12 at 4.0 eV. For light polarised along c, the ε₂ of the transitions between bands is already over 1 at 0.3 eV, the lowest energy that is looked at, so no onset is given. A clear window, in which it stays under 1 just above the plasmon, is looked for only where the plasmon lies under 5 eV.", "At 633 nm, by axis, ε is 7.7 + 17i along a, 8.7 + 22i along b and −1.4 + 11i along c. Depending on the polarisation, it reflects 46% along a, 51% along b and 47% along c, a contrast of 5 points.", "Between 0.5 and 5 eV, a small sphere of it in water absorbs with its most prominent peak at 2.52 eV, where its cross-section for each volume is 21 μm² per μm³ and ε is 0.04 + 6.9i for the polarisation that absorbs most. By 5 eV that cross-section has risen further, to 39. The sphere's plasmon needs ε₁ near −3.5 and a small ε₂.", "From 0.92 eV to 1.47 eV the crystal is hyperbolic: ε₁ is negative for one polarisation and positive for another, and in both larger in size than ε₂. The loss matters least at 1.14 eV, where ε is 15 + 11i along a, 5.9 + 11i along b and −24 + 8.0i along c. Its lower end is set by the positive ε₁, and just beyond it ε is 8.7 + 8.9i along a. Its upper end is set by the negative ε₁, and just beyond it ε is −6.7 + 7.1i along c.", "The remaining notes are on the crystal's structure and ground state.", "Another structure of this formula, one built by analogy with a form of TiB, in space group Pnma, lies 12 meV per atom below the crystal."]}, "run_times": {"this_property": ["r²SCAN single point with independent-particle optics (4 atoms, 1,152 k-points, 28 empty bands): 8.4 min on 4 vCPUs (AMD EPYC)."]}}